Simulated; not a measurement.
{"material": "amorphous Si₃N₄", "defect": "Fe in place of Si", "method": "These results are calculated by density functional theory, in the hybrid HSE06 unless a key names another functional. The film is modelled by 6 periodic cells, with no surface, which were chosen from 32 for a low energy, a wide gap and few dangling bonds. First learned NEP potentials quenched them from the melt at about 20 K/ps and a chosen density, with springs against gas molecules, and the learned PET-MAD-S 1.6 annealed those. r²SCAN then aged each by keeping whichever of over 100 local disturbances lowered it, and r²SCAN+rVV10 relaxed it to zero stress. Plain r²SCAN then relaxed its atoms once more. Each site is a random Si atom of a cell. The film only relaxes about the defect, and isn't melted or annealed with it, so an impurity that was there during growth may be bonded otherwise. Our plane-wave PAW DFT code relaxed each charge at fixed volume and spin, first in r²SCAN (500 eV) from distorted starts and from the neighbouring charges' structures, and then in HSE06 (450 eV) from the best of those, and at some sites also from the bond that two holes make in the cell with nothing added, at Γ. Spin–orbit coupling and zero-point motion are left out. Charged cells have Kumagai and Oba's correction, and vertical levels that of Gake et al., both in our own code, with the film's dielectric constants from perturbation theory in r²SCAN, at Γ in one to three of its cells. A carrier that is trapped away from the defect gets a point charge of its own, even in a neutral cell. Where such a neutral has one pair and no spin, the defect's point charge is shifted by the dipole of the ions' moves. With a distant carrier the correction is rough, and can be off by more than the error stated below.", "known_error": "In our tests, mostly on vacancies, H and main-group guests in oxides and nitrides, a site's thermodynamic level in HSE06 moved by 0.05 eV in VASP at the same structures (root mean square), by 0.2 in a cell four times as large, and by 0.2 with 60% more starts, which moved a mean of six sites by 0.1. Most hardly moved, and a few by 1 eV or more. Those starts moved HSE06's vertical levels by 0.4 eV, and formation energies in both HSE06 and r²SCAN by 0.2, apart from two sites in Si₃N₄. Where we compared them, HSE06's gaps of such cells lay from about 1.5 eV under measured ones (SiO₂ and AlN) to about 1 over (Nb₂O₅), so whether a level near an edge is in a real film's gap isn't settled.", "check_against_measurements": "We found no measured level of an identified defect in an amorphous nitride. In HSE06, eleven vertical levels in amorphous oxides were 0.9 eV from measured absorption, photoemission and detrapping energies (root mean square), which misses our bar of 0.6, though an absorption also has the attraction that these leave out. The error in a change was 1.2 eV, against 2.1 for predicting none. HSE06's thermodynamic levels in two silicate glasses failed against redox potentials in melts: under 80% of pairs were in order, and changes were worse than predicting none. A melt compensates each charge and these cells don't, and the errors follow the defect's charge, by about 1 eV for each unit.", "definitions": "A level is the Fermi level at which two relaxed charges are equal in energy, whatever barrier lies between them. A vertical level keeps the atoms of its first charge, and has no attraction between electron and hole. Each method's edges are its own highest filled and lowest empty levels of the same cell with nothing added. They can be tail states, and they and the film's own traps can lie on the miscoordinated atoms that a fast quench leaves. U is the level at which a charge gains an electron less that at which it loses one. It is given only at sites where every carrier is on or beside the defect, and the spin on the Fe changes in both steps with no bond between anions made or broken, so its mean needn't be the difference of the mean levels. A carrier counts as spread if under about half of it lies in a sphere of 15 atoms' volume. So small a cell can't hold a shallow, hydrogen-like state. A state with no unpaired electron is spin-restricted. Each method has its own state of each charge, which is the lowest that it found before any correction, except that one with a spread carrier has to be 0.7 eV lower to count, and one with a carrier trapped elsewhere 0.5 eV. Charges that weren't tried can be lower, as the film itself can trap further carriers. A bond is any contact within 0.45 Å of the covalent radii's sum that no third atom bridges at over 80°. But two cations, or two anions, that have two N or O neighbours in common count as bonded only if they share a filled orbital near the gap. Formation energies have the Fermi level at the method's own valence edge, and exchange atoms with bcc Fe and Si. They leave out what the glass itself gained, where undoing the defect shows a gain. If the Fe held all the change, its formal valence would be the charge plus 4.", "charges_tried": ["+1", "0", "−1", "−2", "−3"], "sites": 6, "levels": [{"charges": "+1/0", "above_valence_edge_in_hse06_ev": null, "below_conduction_edge_in_hse06_ev": null, "above_valence_edge_by_site_in_hse06_ev": [0.95, 0.82, 0.53, 0.38, null, null], "above_valence_edge_in_r2scan_ev": null, "notes_on_hse06": ["At 2 of the 6 sites a carrier lies mainly on the film's atoms beyond the defect's first neighbours at charge +1 and 0, in a trap that the film has anyway or that the defect made.", "At 1 of the 6 sites a carrier lies mainly on the film's atoms beyond the defect's first neighbours at charge 0, in a trap that the film has anyway or that the defect made.", "At 1 of the 6 sites a carrier lies mainly on the film's atoms beyond the defect's first neighbours at charge +1, in a trap that the film has anyway or that the defect made.", "At 1 of the 6 sites there is no value, as at charge +1 two holes may do better in the bond that they make in the cell with nothing added, which the search didn't settle.", "At 1 of the 6 sites there is no value, as our model of point charges can't reliably place the carriers of charge +1."]}, {"charges": "0/−1", "above_valence_edge_in_hse06_ev": {"mean": 0.73, "standard_deviation": 0.08, "sites": 6}, "below_conduction_edge_in_hse06_ev": {"mean": 3.48, "standard_deviation": 0.2, "sites": 6}, "above_valence_edge_by_site_in_hse06_ev": [0.66, 0.8, 0.86, 0.74, 0.67, 0.65], "above_valence_edge_where_all_carriers_are_on_or_beside_the_defect_in_hse06_ev": {"mean": 0.72, "standard_deviation": 0.11, "sites": 3}, "above_valence_edge_in_r2scan_ev": {"mean": 0.44, "standard_deviation": 0.25, "sites": 6}, "notes_on_hse06": ["At 3 of the 6 sites a carrier lies mainly on the film's atoms beyond the defect's first neighbours at charge 0, in a trap that the film has anyway or that the defect made.", "At 1 of the 6 sites the spin changes on the atoms beside the Fe, and hardly on the Fe itself."]}, {"charges": "−1/−2", "above_valence_edge_in_hse06_ev": {"mean": 2.55, "standard_deviation": 0.36, "sites": 6}, "below_conduction_edge_in_hse06_ev": {"mean": 1.66, "standard_deviation": 0.45, "sites": 6}, "above_valence_edge_by_site_in_hse06_ev": [2.26, 2.77, 2.31, 2.18, 3.08, 2.7], "above_valence_edge_in_r2scan_ev": {"mean": 2.11, "standard_deviation": 0.28, "sites": 6}}, {"charges": "−2/−3", "above_valence_edge_in_hse06_ev": {"mean": 3.77, "standard_deviation": 0.14, "sites": 6}, "below_conduction_edge_in_hse06_ev": {"mean": 0.44, "standard_deviation": 0.16, "sites": 6}, "above_valence_edge_by_site_in_hse06_ev": [3.8, 3.88, 3.8, 3.92, 3.65, 3.55], "above_valence_edge_where_all_carriers_are_on_or_beside_the_defect_in_hse06_ev": {"mean": 3.73, "standard_deviation": 0.11, "sites": 2}, "above_valence_edge_in_r2scan_ev": {"mean": 3.05, "standard_deviation": 0.15, "sites": 6}, "notes_on_hse06": ["At 4 of the 6 sites a carrier lies mainly on the film's atoms beyond the defect's first neighbours at charge −3, in a trap that the film has anyway or that the defect made."]}, {"charges": "+1/−1", "above_valence_edge_in_hse06_ev": null, "below_conduction_edge_in_hse06_ev": null, "above_valence_edge_by_site_in_hse06_ev": [0.81, 0.81, 0.69, 0.56, null, null], "above_valence_edge_where_all_carriers_are_on_or_beside_the_defect_in_hse06_ev": null, "above_valence_edge_in_r2scan_ev": null, "notes_on_hse06": ["At 3 of the 6 sites a carrier lies mainly on the film's atoms beyond the defect's first neighbours at charge +1, in a trap that the film has anyway or that the defect made.", "At 1 of the 6 sites there is no value, as at charge +1 two holes may do better in the bond that they make in the cell with nothing added, which the search didn't settle.", "At 1 of the 6 sites there is no value, as our model of point charges can't reliably place the carriers of charge +1."]}], "vertical_levels": [{"from_charge": "+1", "to_charge": "0", "above_valence_edge_in_hse06_ev": null, "below_conduction_edge_in_hse06_ev": null, "above_valence_edge_by_site_in_hse06_ev": [null, 1.95, null, null, null, null], "notes_on_hse06": ["At 5 of the 6 sites there is no value, as a carrier lay away from the defect, the orbital nearest the gap wasn't the defect's, the changed state wasn't found on it, a calculation failed, or a relaxed state is in doubt. Any mean leaves such sites out."]}, {"from_charge": "0", "to_charge": "−1", "above_valence_edge_in_hse06_ev": {"mean": 1.47, "standard_deviation": 0.12, "sites": 3}, "below_conduction_edge_in_hse06_ev": {"mean": 2.6, "standard_deviation": 0.06, "sites": 3}, "above_valence_edge_by_site_in_hse06_ev": [null, null, 1.61, null, 1.44, 1.37], "notes_on_hse06": ["At 3 of the 6 sites there is no value, as a carrier lay away from the defect, the orbital nearest the gap wasn't the defect's, the changed state wasn't found on it, or a calculation failed. Any mean leaves such sites out."]}, {"from_charge": "−1", "to_charge": "0", "above_valence_edge_in_hse06_ev": {"mean": 0.23, "sites": 1}, "below_conduction_edge_in_hse06_ev": {"mean": 3.95, "sites": 1}, "above_valence_edge_by_site_in_hse06_ev": [null, null, 0.23, null, null, null], "notes_on_hse06": ["At 5 of the 6 sites there is no value, as a carrier lay away from the defect, the orbital nearest the gap wasn't the defect's, the changed state wasn't found on it, or a calculation failed. Any mean leaves such sites out."]}, {"from_charge": "−1", "to_charge": "−2", "above_valence_edge_in_hse06_ev": {"mean": 3.27, "standard_deviation": 0.3, "sites": 6}, "below_conduction_edge_in_hse06_ev": {"mean": 0.94, "standard_deviation": 0.4, "sites": 6}, "above_valence_edge_by_site_in_hse06_ev": [2.97, 3.39, 3.45, 2.86, 3.64, 3.32]}, {"from_charge": "−2", "to_charge": "−1", "above_valence_edge_in_hse06_ev": {"mean": 1.71, "standard_deviation": 0.31, "sites": 6}, "below_conduction_edge_in_hse06_ev": {"mean": 2.5, "standard_deviation": 0.37, "sites": 6}, "above_valence_edge_by_site_in_hse06_ev": [1.56, 2.14, 1.34, 1.51, 1.67, 2.03]}, {"from_charge": "−2", "to_charge": "−3", "above_valence_edge_in_hse06_ev": {"mean": 4.24, "sites": 1}, "below_conduction_edge_in_hse06_ev": {"mean": -0.14, "sites": 1}, "above_valence_edge_by_site_in_hse06_ev": [null, null, null, null, 4.24, null], "notes_on_hse06": ["At 5 of the 6 sites there is no value, as a carrier lay away from the defect, the orbital nearest the gap wasn't the defect's, the changed state wasn't found on it, or a calculation failed. Any mean leaves such sites out.", "At 1 of the 6 sites it lies within the conduction band."]}, {"from_charge": "−3", "to_charge": "−2", "above_valence_edge_in_hse06_ev": {"mean": 2.94, "standard_deviation": 0.13, "sites": 2}, "below_conduction_edge_in_hse06_ev": {"mean": 1.21, "standard_deviation": 0.19, "sites": 2}, "above_valence_edge_by_site_in_hse06_ev": [null, null, 2.84, null, 3.03, null], "notes_on_hse06": ["At 4 of the 6 sites there is no value, as a carrier lay away from the defect, the orbital nearest the gap wasn't the defect's, the changed state wasn't found on it, or a calculation failed. Any mean leaves such sites out."]}], "u_by_charge_in_hse06_ev": {"−1": {"mean": 1.75, "standard_deviation": 0.42, "sites": 2}, "−2": {"mean": 1.04, "standard_deviation": 0.65, "sites": 2}}, "states_in_hse06": [{"charge": "+1", "sites_by_where_its_carriers_lie": null, "sites_where_it_is_the_lowest_of_the_charges_tried_somewhere_in_the_gap": 4, "sites_where_the_lowest_charge_is_unknown_as_one_has_no_energy": 2, "sites_by_unpaired_electrons": null, "sites_by_element_with_most_spin": null, "sites_with_a_new_bond_between_anions": null, "spin_on_the_added_Fe_where_the_state_has_unpaired_electrons": null, "bonds_of_the_added_Fe": null, "formation_energy_in_r2scan_ev": null}, {"charge": "0", "sites_by_where_its_carriers_lie": {"some trapped elsewhere in the film": 3, "on or beside the defect": 3}, "sites_where_it_is_the_lowest_of_the_charges_tried_somewhere_in_the_gap": 2, "sites_where_the_lowest_charge_is_unknown_as_one_has_no_energy": 2, "sites_by_unpaired_electrons": {"4": 5, "6": 1}, "sites_by_element_with_most_spin": {"Fe": 6}, "the_guests_spin_and_bonds_are_of": "the 3 of these sites with no carrier elsewhere", "spin_on_the_added_Fe_where_the_state_has_unpaired_electrons": {"mean": 3.71, "standard_deviation": 0.28, "sites": 3}, "bonds_of_the_added_Fe": {"N": {"mean_number": 4.0, "mean_length_angstrom": 1.88}}, "formation_energy_in_r2scan_ev": {"mean": 3.92, "standard_deviation": 0.43, "sites": 6}}, {"charge": "−1", "sites_by_where_its_carriers_lie": {"on or beside the defect": 6}, "sites_where_it_is_the_lowest_of_the_charges_tried_somewhere_in_the_gap": 4, "sites_where_the_lowest_charge_is_unknown_as_one_has_no_energy": 2, "sites_by_unpaired_electrons": {"5": 6}, "sites_by_element_with_most_spin": {"Fe": 6}, "spin_on_the_added_Fe_where_the_state_has_unpaired_electrons": {"mean": 4.08, "standard_deviation": 0.03, "sites": 6}, "bonds_of_the_added_Fe": {"N": {"mean_number": 4.0, "mean_length_angstrom": 1.95}}, "formation_energy_in_r2scan_ev": {"mean": 4.36, "standard_deviation": 0.56, "sites": 6}}, {"charge": "−2", "sites_by_where_its_carriers_lie": {"on or beside the defect": 6}, "sites_where_it_is_the_lowest_of_the_charges_tried_somewhere_in_the_gap": 4, "sites_where_the_lowest_charge_is_unknown_as_one_has_no_energy": 2, "sites_by_unpaired_electrons": {"4": 6}, "sites_by_element_with_most_spin": {"Fe": 6}, "spin_on_the_added_Fe_where_the_state_has_unpaired_electrons": {"mean": 3.63, "standard_deviation": 0.11, "sites": 6}, "bonds_of_the_added_Fe": {"N": {"mean_number": 4.0, "mean_length_angstrom": 2.02}}, "formation_energy_in_r2scan_ev": {"mean": 6.47, "standard_deviation": 0.7, "sites": 6}}, {"charge": "−3", "sites_by_where_its_carriers_lie": {"some trapped elsewhere in the film": 4, "on or beside the defect": 2}, "sites_where_it_is_the_lowest_of_the_charges_tried_somewhere_in_the_gap": 4, "sites_where_the_lowest_charge_is_unknown_as_one_has_no_energy": 2, "sites_by_unpaired_electrons": {"3": 4, "5": 2}, "sites_by_element_with_most_spin": {"Fe": 6}, "the_guests_spin_and_bonds_are_of": "the 2 of these sites with no carrier elsewhere", "spin_on_the_added_Fe_where_the_state_has_unpaired_electrons": {"mean": 3.23, "standard_deviation": 0.19, "sites": 2}, "bonds_of_the_added_Fe": {"N": {"mean_number": 4.0, "mean_length_angstrom": 2.0}, "Si": {"mean_number": 0.5, "mean_length_angstrom": 2.21}}, "formation_energy_in_r2scan_ev": {"mean": 9.52, "standard_deviation": 0.74, "sites": 6}}], "film": {"cells": 6, "atoms_in_a_cell": {"N": 64, "Si": 48}, "atoms_of_all_its_cells_by_number_of_bonds_in_r2scan": {"N": {"2": 9, "3": 355, "4": 20}, "Si": {"4": 277, "5": 11}}, "density_in_r2scan_rvv10_g_per_cm3": 3.07, "static_dielectric_constant_in_r2scan": 8.51, "electronic_dielectric_constant_in_r2scan": 4.21, "gap_in_hse06_ev": 4.21, "gap_in_r2scan_ev": 3.29, "cells_found_to_trap_one_hole_stably_with_nothing_added_in_hse06": "6 of 6", "level_of_that_hole_above_valence_edge_in_hse06_ev": {"mean": 0.37, "standard_deviation": 0.08, "sites": 6}, "cells_found_to_trap_one_electron_stably_with_nothing_added_in_hse06": "6 of 6", "level_of_that_electron_above_valence_edge_in_hse06_ev": {"mean": 3.05, "standard_deviation": 0.23, "sites": 6}}, "run_times": ["a batch of r²SCAN relaxations in our DFT code, 136 runs (112 atoms): 10 to 696 s each on 16 vCPUs (AMD EPYC).", "a batch of HSE06 relaxations in our DFT code, 46 runs (112 atoms): 22 to 2,113 s each on 16 vCPUs (AMD EPYC).", "a batch of HSE06 single points in our DFT code, 6 runs (112 atoms): 100 to 412 s each on 16 vCPUs (AMD EPYC).", "a further HSE06 relaxation in our DFT code (112 atoms): 271 s on 16 vCPUs (Intel Xeon).", "a further HSE06 relaxation in our DFT code, 2 runs (112 atoms): 362 to 597 s each on 8 vCPUs (Intel Xeon).", "a further r²SCAN relaxation in our DFT code (112 atoms): 34 s on 16 vCPUs (Intel Xeon).", "a further r²SCAN relaxation in our DFT code, 2 runs (112 atoms): 152 to 159 s each on 8 vCPUs (Intel Xeon)."]}